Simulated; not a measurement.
{"formula": "BaSrHfS4", "space_group": "I4mm", "property": "band gap under pressure", "method": {"name": "r²SCAN+rVV10, from cells of slightly less and more volume with the shape and atoms relaxed, at 0 K", "program": "dft", "known_error": "In our tests of r²SCAN on nine mostly stiff crystals without moments, the gap's dE/d ln V was on average 1.0 eV from the measured one and its dE/dP 7 meV per GPa, though a soft crystal's error per GPa can be many times that."}, "notes": ["The slopes leave out spin–orbit coupling, which can change them."], "caution": "Some of these results are doubtful; see the notes after them.", "values": {"gap_slope_with_pressure_meV_per_GPa": -31.1, "gap_slope_with_log_volume_eV": 2.04, "least_direct_gap_slope_with_log_volume_eV": 2.51, "hydrostatic_bulk_modulus_GPa": 65.4}, "structure": {"cell": {"a": 4.899, "c": 15.404}, "sites": [["Ba", "2a", 0, 0, 0], ["Sr", "2a", 0, 0, 0.2834], ["Hf", "2a", 0, 0, 0.6419], ["S", "2a", 0, 0, 0.475], ["S", "2a", 0, 0, 0.806], ["S", "4b", 0, 0.5, 0.1449]], "relaxed_in": "r²SCAN+rVV10", "starting_structure": "a calculated one from the Alexandria database"}, "ground_state": {"method": "r²SCAN+rVV10", "program": "dft", "energy_above_hull_meV_per_atom": 72, "band_gap_eV": 1.01, "band_gap_with_spin_orbit_eV": 1.0, "magnetic_order": "none"}, "notes_on_the_results": {"notes": ["With 2% less and more volume (steps of 0.02 in ln V), and the shape and atoms relaxed, the pressure changes by +1.36 and −1.25 GPa, which is a bulk modulus of 65.4 GPa. Each 1% of volume changes a by 0.33% and c by 0.34%.", "The r²SCAN+rVV10 gap changes by −43 meV when squeezed and by +39 meV when stretched, so dE/d ln V is 2.04 eV and dE/dP is −31.1 meV per GPa.", "The least direct gap changes by −53 meV when squeezed and by +48 meV when stretched, so its dE/d ln V is 2.51 eV and its dE/dP is −38.4 meV per GPa.", "Its elastic constants didn't settle whether the structure is mechanically stable, and these results are for it with its symmetry kept.", "The remaining notes are on the crystal's structure and ground state.", "At its size, the gap in r²SCAN+rVV10 is typically 20 to 40% too narrow, by our tests, and can be under half the real one."]}, "run_times": {"this_property": ["r²SCAN+rVV10 relaxation in a fixed cell, 5 runs (7 atoms, 243 k-points): from 7 s (1 step) to 17 s (5 steps) on 16 vCPUs (AMD EPYC), summing to 58 s.", "r²SCAN+rVV10 single point with band energies, 3 runs (7 atoms, 75 k-points, bands at 30 k-points): 10 to 11 s each on 4 vCPUs (AMD EPYC), summing to 31 s.", "Together these used 18 vCPU-minutes."]}}